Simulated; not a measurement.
{"material": "amorphous Mg₀.₇Hf₀.₃O₁.₃ on SiGe", "family": "amorphous insulators on silicon, germanium and other cubic channels", "design": {"channel": "SiGe", "host": "Mg", "guest": "Hf", "share": 0.3, "nitrogen": 0}, "what": "one periodic stack of amorphous Mg₀.₇Hf₀.₃O₁.₃ and SiGe(001), with two interfaces", "formula": "Hf18Mg42Ge44O94Si44", "method": "A stack is periodic, with two abrupt interfaces on SiGe(001), and has no native oxide, interlayer, hydrogen or fixed charge. The insulator has just enough extra anions to take the electrons of the faces' cut bonds. The channel is an unstrained, ordered cell of eight atoms, and not a random alloy. The insulator was melted and quenched between the faces by the learned potential PET-MAD, with every mass set to 25 u, under restraints that keep the channel whole, its back bonds free of anions, the anions apart and the film unpolarised. Then r²SCAN relaxed it for up to about eight steps at one k-point, with the channel's inner planes held, and lined up the two sides by the potentials at their atoms. The insulator's edges are medians over 6 cells of the glass alone, which PET-MAD quenched and r²SCAN relaxed. They are from PBE0 with 1/ε∞ of exact exchange, in one snapshot of PET-MAD's zero-point and 300 K vibrations. The channel's edges are HSE06's at r²SCAN's lattice, with the valence edge raised as spin–orbit coupling raises r²SCAN's. The code is our DFT code, but for the channel's lattice and spin–orbit shift and the glass's ε∞, which are VASP's.", "check_against_measurements": {"summary": "This method failed its check, against internal photoemission from one group on 12 channels and photoemission from seven groups on silicon. Between channels, a change in the insulator's conduction edge over the channel's valence edge was 0.68 eV off (root mean square), where 0.5 was allowed and predicting no change gives 0.70. A change of insulator was 0.69 eV off for electrons, against 0.64, and 0.87 for holes, against 0.92. Without silica, both were about twice as far off as predicting no change. Against internal photoemission, the conduction edges of insulators other than silica lay 0.5 eV too low on silicon, on average, and 0.5 eV too high on germanium. Barriers for holes were 0.7 eV too high on average, and Al₂O₃'s and HfO₂'s on silicon 0.9 to 2.3 eV too high. Nine of the alloy channels weren't compared, SiGe among them. The channel's gap, which the barrier for electrons subtracts, is unchecked, as are the density, the permittivity and the bonds.", "properties": {}}, "caveats": ["The potential feels no long-range field, and it sets where the ions near the interface end up, and so the interface's dipole. Melting eight pairs again in r²SCAN moved their mean barriers by up to 0.7 eV, and the standard errors leave that out.", "A stack has a gap if r²SCAN gives it over 0.3 eV at its one k-point. The others are averaged in, and the mean is unsound if they are the majority.", "By our own rule, a cell is partly crystallised if its cations' strongest Bragg peak is over half a perfect crystal's. Glassy ones have 0.15 to 0.4 of it, and some lie between.", "The hybrid's gaps of these glasses can miss those of real films by about 2 eV either way. Silica's is 9.9 eV against a measured 8.9 (Afanas'ev and Stesmans, 2000)."], "this_stack": {"electron_barrier_ev": 1.899, "hole_barrier_ev": 3.22, "r2scan_gap_at_one_k_point_ev": 1.104}, "mean_of_all_stacks": {"electron_barrier_ev": 1.833, "hole_barrier_ev": 3.284, "percent_with_a_gap": 90.0}, "partly_crystallised": false, "strongest_bragg_peak_of_the_cations": 0.269, "mean_atom_of_the_channel_faces": {"bonds_to_insulator_anions": 2.062, "bonds_to_insulator_cations": 0.125, "bonds_along_the_face": 0.0, "share_with_under_four_bonds": 0.0}, "largest_force_left_ev_angstrom": 0.074, "quench_ps": 14.1, "structure_from_learned_potential": {"lattice_angstrom": [[11.106, 0.0, 0.0], [0.0, 11.106, 0.0], [0.0, 0.0, 31.582]], "sites_fractional": [["Si", 0.9833, 0.9811, 0.4419], ["Ge", 0.2572, 0.2597, 0.4445], ["Si", 0.0266, 0.5173, 0.4438], ["Ge", 0.2244, 0.7418, 0.4353], ["Si", 0.5285, 0.027, 0.4465], ["Ge", 0.7315, 0.2491, 0.4392], ["Si", 0.4729, 0.477, 0.4412], ["Ge", 0.7769, 0.7709, 0.4386], ["Si", 0.1221, 0.3773, 0.398], ["Ge", 0.3829, 0.1235, 0.3998], ["Si", 0.1103, 0.8795, 0.393], ["Ge", 0.3799, 0.6267, 0.3971], ["Si", 0.613, 0.3795, 0.395], ["Ge", 0.8808, 0.1282, 0.399], ["Si", 0.625, 0.8835, 0.3995], ["Ge", 0.8898, 0.6246, 0.3971], ["Si", 0.0038, 0.2511, 0.3535], ["Ge", 0.2495, 0.0029, 0.3537], ["Si", 0.0016, 0.748, 0.3499], ["Ge", 0.2484, 0.5009, 0.3526], ["Si", 0.4997, 0.2482, 0.3519], ["Ge", 0.7486, 0.0051, 0.3532], ["Si", 0.5063, 0.7542, 0.3541], ["Ge", 0.7491, 0.5039, 0.3539], ["Si", 0.1223, 0.125, 0.3077], ["Ge", 0.3778, 0.375, 0.3077], ["Si", 0.1223, 0.625, 0.3077], ["Ge", 0.3778, 0.875, 0.3077], ["Si", 0.6223, 0.125, 0.3077], ["Ge", 0.8778, 0.375, 0.3077], ["Si", 0.6223, 0.625, 0.3077], ["Ge", 0.8778, 0.875, 0.3077], ["Si", 0.0027, 0.0, 0.2637], ["Ge", 0.2472, 0.25, 0.2637], ["Si", 0.0027, 0.5, 0.2637], ["Ge", 0.2472, 0.75, 0.2637], ["Si", 0.5027, 0.0, 0.2637], ["Ge", 0.7472, 0.25, 0.2637], ["Si", 0.5027, 0.5, 0.2637], ["Ge", 0.7472, 0.75, 0.2637], ["Si", 0.1223, 0.375, 0.2198], ["Ge", 0.3778, 0.125, 0.2198], ["Si", 0.1223, 0.875, 0.2198], ["Ge", 0.3778, 0.625, 0.2198], ["Si", 0.6223, 0.375, 0.2198], ["Ge", 0.8778, 0.125, 0.2198], ["Si", 0.6223, 0.875, 0.2198], ["Ge", 0.8778, 0.625, 0.2198], ["Si", 0.0027, 0.25, 0.1758], ["Ge", 0.2472, 0.0, 0.1758], ["Si", 0.0027, 0.75, 0.1758], ["Ge", 0.2472, 0.5, 0.1758], ["Si", 0.5027, 0.25, 0.1758], ["Ge", 0.7472, 0.0, 0.1758], ["Si", 0.5027, 0.75, 0.1758], ["Ge", 0.7472, 0.5, 0.1758], ["Si", 0.1223, 0.125, 0.1319], ["Ge", 0.3778, 0.375, 0.1319], ["Si", 0.1223, 0.625, 0.1319], ["Ge", 0.3778, 0.875, 0.1319], ["Si", 0.6223, 0.125, 0.1319], ["Ge", 0.8778, 0.375, 0.1319], ["Si", 0.6223, 0.625, 0.1319], ["Ge", 0.8778, 0.875, 0.1319], ["Si", 0.0014, 0.0068, 0.0881], ["Ge", 0.2452, 0.2497, 0.0874], ["Si", 0.0084, 0.4992, 0.0877], ["Ge", 0.2496, 0.7449, 0.0856], ["Si", 0.5082, 0.9984, 0.0888], ["Ge", 0.7432, 0.2539, 0.0863], ["Si", 0.5041, 0.5055, 0.0887], ["Ge", 0.7424, 0.7514, 0.0863], ["Si", 0.132, 0.3825, 0.0409], ["Ge", 0.3876, 0.1273, 0.0484], ["Si", 0.1215, 0.8836, 0.045], ["Ge", 0.4066, 0.6418, 0.042], ["Si", 0.6213, 0.3872, 0.0424], ["Ge", 0.8856, 0.1397, 0.0433], ["Si", 0.6202, 0.8811, 0.0397], ["Ge", 0.8858, 0.6297, 0.0466], ["Si", 0.9877, 0.2832, 0.9977], ["Ge", 0.2691, 0.9949, 0.004], ["Si", 0.9829, 0.7755, 0.0042], ["Ge", 0.2987, 0.4833, 0.0009], ["Si", 0.487, 0.2657, 0.0033], ["Ge", 0.7732, 0.0004, 0.9987], ["Si", 0.4847, 0.8168, 0.9848], ["Ge", 0.7805, 0.4948, 0.9991], ["O", 0.6608, 0.2209, 0.6364], ["Mg", 0.861, 0.3995, 0.5268], ["Mg", 0.1333, 0.9141, 0.5252], ["O", 0.9168, 0.5399, 0.5688], ["Hf", 0.5782, 0.5442, 0.7047], ["Mg", 0.8096, 0.5795, 0.8107], ["Mg", 0.2133, 0.2287, 0.939], ["O", 0.0812, 0.9315, 0.7172], ["Hf", 0.7335, 0.334, 0.8364], ["Mg", 0.0852, 0.2935, 0.6615], ["O", 0.0497, 0.02, 0.5656], ["O", 0.0256, 0.7216, 0.9583], ["O", 0.5385, 0.9187, 0.9493], ["O", 0.5777, 0.2003, 0.9727], ["O", 0.6533, 0.6441, 0.5751], ["O", 0.7268, 0.7036, 0.4835], ["O", 0.4765, 0.0474, 0.6697], ["O", 0.6262, 0.7037, 0.7259], ["O", 0.2692, 0.0719, 0.9547], ["Mg", 0.6455, 0.0733, 0.6726], ["O", 0.8733, 0.8672, 0.9865], ["O", 0.2361, 0.2209, 0.4993], ["Mg", 0.6562, 0.1976, 0.5261], ["Mg", 0.3458, 0.169, 0.6694], ["O", 0.6874, 0.4134, 0.72], ["Mg", 0.737, 0.1108, 0.7785], ["Mg", 0.7536, 0.5252, 0.6054], ["Mg", 0.6322, 0.6093, 0.5171], ["O", 0.7589, 0.1367, 0.7176], ["Hf", 0.2556, 0.9658, 0.7541], ["O", 0.2233, 0.4768, 0.5465], ["O", 0.4057, 0.9468, 0.7894], ["Mg", 0.6733, 0.5103, 0.9014], ["O", 0.6067, 0.3489, 0.8905], ["O", 0.2691, 0.9559, 0.87], ["O", 0.3425, 0.858, 0.984], ["O", 0.4052, 0.543, 0.724], ["O", 0.7422, 0.7397, 0.7984], ["O", 0.4652, 0.9909, 0.4909], ["Mg", 0.2313, 0.4838, 0.8657], ["O", 0.3939, 0.3333, 0.6433], ["Mg", 0.1532, 0.2123, 0.7428], ["O", 0.3832, 0.1967, 0.8205], ["Mg", 0.4174, 0.8875, 0.6625], ["O", 0.2683, 0.6894, 0.8789], ["O", 0.8159, 0.4834, 0.8653], ["O", 0.1327, 0.6158, 0.4593], ["O", 0.9698, 0.2874, 0.561], ["O", 0.0724, 0.7098, 0.6407], ["O", 0.1946, 0.7993, 0.7921], ["O", 0.9348, 0.7199, 0.7218], ["Mg", 0.6562, 0.1848, 0.9201], ["O", 0.8708, 0.9366, 0.7626], ["O", 0.3296, 0.6035, 0.6358], ["Hf", 0.834, 0.3122, 0.7158], ["O", 0.073, 0.5473, 0.8882], ["O", 0.5102, 0.7019, 0.9528], ["Mg", 0.2647, 0.4887, 0.683], ["Hf", 0.4412, 0.2978, 0.8687], ["O", 0.5722, 0.6387, 0.8799], ["O", 0.0123, 0.9539, 0.909], ["O", 0.2665, 0.3047, 0.8872], ["O", 0.6552, 0.4736, 0.8073], ["O", 0.1084, 0.7463, 0.5559], ["O", 0.8973, 0.0842, 0.6395], ["Mg", 0.0669, 0.1619, 0.5278], ["Hf", 0.8172, 0.8867, 0.8242], ["O", 0.5105, 0.5211, 0.488], ["O", 0.7499, 0.3104, 0.4899], ["Hf", 0.959, 0.7041, 0.5897], ["O", 0.4982, 0.8882, 0.8654], ["O", 0.2769, 0.5425, 0.9493], ["O", 0.6515, 0.9642, 0.801], ["Mg", 0.924, 0.4873, 0.9134], ["Mg", 0.7205, 0.7943, 0.6345], ["O", 0.2866, 0.1155, 0.7264], ["O", 0.0606, 0.0331, 0.4807], ["O", 0.2222, 0.5492, 0.8019], ["Mg", 0.3859, 0.4068, 0.5224], ["Mg", 0.7787, 0.7934, 0.7291], ["Hf", 0.9307, 0.1202, 0.907], ["Mg", 0.5183, 0.5652, 0.8257], ["Mg", 0.3808, 0.8657, 0.5242], ["O", 0.9921, 0.8202, 0.8326], ["O", 0.9012, 0.3905, 0.9773], ["O", 0.6215, 0.1934, 0.8199], ["O", 0.8419, 0.8326, 0.5905], ["O", 0.3148, 0.8186, 0.7175], ["Hf", 0.3023, 0.6665, 0.7571], ["O", 0.7719, 0.1133, 0.5616], ["O", 0.5427, 0.7791, 0.6399], ["Mg", 0.9818, 0.1794, 0.8096], ["Hf", 0.6036, 0.8011, 0.9039], ["Mg", 0.1915, 0.026, 0.6044], ["O", 0.2573, 0.8834, 0.6346], ["O", 0.9819, 0.5752, 0.7986], ["Mg", 0.5726, 0.8034, 0.7785], ["Mg", 0.4066, 0.6072, 0.9101], ["O", 0.4086, 0.4755, 0.8621], ["O", 0.8849, 0.8826, 0.4583], ["Mg", 0.0205, 0.8187, 0.7641], ["O", 0.1284, 0.45, 0.6341], ["O", 0.1348, 0.059, 0.7963], ["Mg", 0.1627, 0.8171, 0.6798], ["O", 0.7736, 0.8321, 0.8872], ["Hf", 0.4888, 0.6434, 0.6027], ["O", 0.2839, 0.9906, 0.5501], ["Hf", 0.102, 0.9651, 0.8531], ["Mg", 0.2368, 0.7342, 0.6035], ["Mg", 0.3908, 0.994, 0.917], ["O", 0.1551, 0.6076, 0.7193], ["O", 0.2529, 0.7982, 0.4871], ["O", 0.6262, 0.1319, 0.4619], ["O", 0.723, 0.3707, 0.5757], ["O", 0.4951, 0.1241, 0.8907], ["Mg", 0.8873, 0.9953, 0.5825], ["O", 0.7846, 0.0608, 0.9453], ["Mg", 0.9095, 0.8265, 0.9258], ["Hf", 0.8256, 0.2335, 0.6055], ["O", 0.7645, 0.9132, 0.6817], ["Hf", 0.9136, 0.0254, 0.6999], ["O", 0.7729, 0.5605, 0.9478], ["O", 0.1756, 0.3658, 0.7161], ["O", 0.5933, 0.507, 0.6426], ["O", 0.3703, 0.3382, 0.9808], ["Hf", 0.9819, 0.595, 0.6832], ["O", 0.108, 0.3038, 0.7974], ["O", 0.4396, 0.701, 0.7983], ["O", 0.8943, 0.3348, 0.6557], ["O", 0.8416, 0.6357, 0.6443], ["Hf", 0.5404, 0.3337, 0.6071], ["O", 0.8159, 0.2451, 0.8889], ["O", 0.97, 0.4538, 0.4834], ["O", 0.8861, 0.0521, 0.8422], ["O", 0.8385, 0.2669, 0.7879], ["Hf", 0.5032, 0.052, 0.8286], ["O", 0.3768, 0.722, 0.5596], ["O", 0.9451, 0.4583, 0.7254], ["Mg", 0.2128, 0.2081, 0.835], ["Mg", 0.0952, 0.6617, 0.8356], ["O", 0.3702, 0.3775, 0.4576], ["O", 0.0376, 0.2154, 0.9545], ["Mg", 0.3707, 0.1228, 0.5265], ["Mg", 0.2099, 0.639, 0.5202], ["O", 0.4901, 0.242, 0.5497], ["Mg", 0.342, 0.8123, 0.8394], ["Mg", 0.2934, 0.4512, 0.604], ["O", 0.9894, 0.1852, 0.7199], ["O", 0.4577, 0.4717, 0.5745], ["Mg", 0.0654, 0.4332, 0.5747], ["Hf", 0.092, 0.4635, 0.7662], ["O", 0.0786, 0.1496, 0.8697], ["Mg", 0.1596, 0.6547, 0.927], ["O", 0.1904, 0.1678, 0.6393]]}, "structure_after_r2scan": {"lattice_angstrom": [[11.106, 0.0, 0.0], [0.0, 11.106, 0.0], [0.0, 0.0, 31.582]], "sites_fractional": [["Si", 0.9838, 0.9741, 0.4399], ["Ge", 0.2579, 0.2516, 0.4423], ["Si", 0.0243, 0.5074, 0.443], ["Ge", 0.2209, 0.7317, 0.434], ["Si", 0.5258, 0.0145, 0.4431], ["Ge", 0.7281, 0.2378, 0.4373], ["Si", 0.4722, 0.4703, 0.4388], ["Ge", 0.7726, 0.7712, 0.4369], ["Si", 0.1208, 0.3696, 0.3976], ["Ge", 0.3815, 0.1172, 0.3985], ["Si", 0.1105, 0.8715, 0.3922], ["Ge", 0.3794, 0.6234, 0.3966], ["Si", 0.6136, 0.3727, 0.3943], ["Ge", 0.8813, 0.1242, 0.3984], ["Si", 0.6251, 0.8776, 0.3966], ["Ge", 0.8864, 0.6205, 0.3982], ["Si", 0.0015, 0.2485, 0.3525], ["Ge", 0.2472, 0.9982, 0.3527], ["Si", 0.9973, 0.7434, 0.3497], ["Ge", 0.2463, 0.4972, 0.3524], ["Si", 0.4973, 0.2453, 0.3511], ["Ge", 0.7482, 0.0034, 0.3521], ["Si", 0.5037, 0.751, 0.3527], ["Ge", 0.7479, 0.5009, 0.3534], ["Si", 0.1223, 0.125, 0.3077], ["Ge", 0.3778, 0.375, 0.3077], ["Si", 0.1223, 0.625, 0.3077], ["Ge", 0.3778, 0.875, 0.3077], ["Si", 0.6223, 0.125, 0.3077], ["Ge", 0.8778, 0.375, 0.3077], ["Si", 0.6223, 0.625, 0.3077], ["Ge", 0.8778, 0.875, 0.3077], ["Si", 0.0027, 0.0, 0.2637], ["Ge", 0.2472, 0.25, 0.2637], ["Si", 0.0027, 0.5, 0.2637], ["Ge", 0.2472, 0.75, 0.2637], ["Si", 0.5027, 0.0, 0.2637], ["Ge", 0.7472, 0.25, 0.2637], ["Si", 0.5027, 0.5, 0.2637], ["Ge", 0.7472, 0.75, 0.2637], ["Si", 0.1223, 0.375, 0.2198], ["Ge", 0.3778, 0.125, 0.2198], ["Si", 0.1223, 0.875, 0.2198], ["Ge", 0.3778, 0.625, 0.2198], ["Si", 0.6223, 0.375, 0.2198], ["Ge", 0.8778, 0.125, 0.2198], ["Si", 0.6223, 0.875, 0.2198], ["Ge", 0.8778, 0.625, 0.2198], ["Si", 0.0027, 0.25, 0.1758], ["Ge", 0.2472, 0.0, 0.1758], ["Si", 0.0027, 0.75, 0.1758], ["Ge", 0.2472, 0.5, 0.1758], ["Si", 0.5027, 0.25, 0.1758], ["Ge", 0.7472, 0.0, 0.1758], ["Si", 0.5027, 0.75, 0.1758], ["Ge", 0.7472, 0.5, 0.1758], ["Si", 0.1223, 0.125, 0.1319], ["Ge", 0.3778, 0.375, 0.1319], ["Si", 0.1223, 0.625, 0.1319], ["Ge", 0.3778, 0.875, 0.1319], ["Si", 0.6223, 0.125, 0.1319], ["Ge", 0.8778, 0.375, 0.1319], ["Si", 0.6223, 0.625, 0.1319], ["Ge", 0.8778, 0.875, 0.1319], ["Si", 0.0002, 0.0061, 0.0877], ["Ge", 0.2449, 0.2481, 0.0874], ["Si", 0.009, 0.4959, 0.0873], ["Ge", 0.2475, 0.7465, 0.0862], ["Si", 0.5058, 0.9988, 0.0884], ["Ge", 0.7452, 0.2525, 0.0875], ["Si", 0.5022, 0.5081, 0.0881], ["Ge", 0.7412, 0.7514, 0.0865], ["Si", 0.1282, 0.3731, 0.0391], ["Ge", 0.386, 0.128, 0.0468], ["Si", 0.1181, 0.8803, 0.0442], ["Ge", 0.3957, 0.64, 0.0408], ["Si", 0.6244, 0.3853, 0.0446], ["Ge", 0.8792, 0.1342, 0.0425], ["Si", 0.6139, 0.8757, 0.0393], ["Ge", 0.8836, 0.6263, 0.047], ["Si", 0.9781, 0.2745, 0.9964], ["Ge", 0.2656, 0.9916, 0.0037], ["Si", 0.9783, 0.7701, 0.0039], ["Ge", 0.294, 0.4775, 0.0009], ["Si", 0.4947, 0.2677, 0.0042], ["Ge", 0.7655, 0.9914, 0.999], ["Si", 0.4774, 0.8011, 0.9855], ["Ge", 0.7769, 0.4922, 0.9996], ["O", 0.6577, 0.1933, 0.6333], ["Mg", 0.8583, 0.3792, 0.5256], ["Mg", 0.1329, 0.8954, 0.5233], ["O", 0.9115, 0.5186, 0.5671], ["Hf", 0.5616, 0.5187, 0.7026], ["Mg", 0.7932, 0.563, 0.8102], ["Mg", 0.1711, 0.1859, 0.9249], ["O", 0.0684, 0.905, 0.7159], ["Hf", 0.7146, 0.3155, 0.8348], ["Mg", 0.0817, 0.2742, 0.655], ["O", 0.0486, 0.9982, 0.5641], ["O", 0.017, 0.7113, 0.9583], ["O", 0.5381, 0.8999, 0.9489], ["O", 0.5789, 0.1949, 0.9733], ["O", 0.6482, 0.6224, 0.5722], ["O", 0.7085, 0.7198, 0.4825], ["O", 0.468, 0.0199, 0.6676], ["O", 0.6084, 0.6774, 0.7247], ["O", 0.2579, 0.0638, 0.9538], ["Mg", 0.6367, 0.0449, 0.6685], ["O", 0.8646, 0.8567, 0.987], ["O", 0.2413, 0.2096, 0.4971], ["Mg", 0.6573, 0.1713, 0.5231], ["Mg", 0.3402, 0.1426, 0.6677], ["O", 0.6702, 0.3848, 0.7162], ["Mg", 0.6942, 0.1045, 0.7737], ["Mg", 0.7459, 0.504, 0.6029], ["Mg", 0.6298, 0.6063, 0.5134], ["O", 0.7419, 0.1118, 0.7144], ["Hf", 0.2405, 0.9414, 0.7533], ["O", 0.2235, 0.4601, 0.5429], ["O", 0.3917, 0.9209, 0.7886], ["Mg", 0.659, 0.4886, 0.9027], ["O", 0.5887, 0.3305, 0.8889], ["O", 0.2545, 0.9309, 0.8704], ["O", 0.3391, 0.8572, 0.9812], ["O", 0.3883, 0.5183, 0.7215], ["O", 0.725, 0.7253, 0.797], ["O", 0.463, 0.9739, 0.4873], ["Mg", 0.2185, 0.4684, 0.8648], ["O", 0.392, 0.3015, 0.6392], ["Mg", 0.1424, 0.1916, 0.7382], ["O", 0.358, 0.1696, 0.8201], ["Mg", 0.4092, 0.8596, 0.6615], ["O", 0.2566, 0.666, 0.877], ["O", 0.7998, 0.4614, 0.8651], ["O", 0.1328, 0.604, 0.4579], ["O", 0.9695, 0.2675, 0.5594], ["O", 0.0632, 0.6829, 0.6404], ["O", 0.1798, 0.7733, 0.7904], ["O", 0.9149, 0.6988, 0.7216], ["Mg", 0.6393, 0.1661, 0.9189], ["O", 0.858, 0.914, 0.7611], ["O", 0.3252, 0.5784, 0.6333], ["Hf", 0.8187, 0.2875, 0.7137], ["O", 0.058, 0.5334, 0.8869], ["O", 0.4952, 0.6864, 0.9521], ["Mg", 0.2467, 0.4715, 0.6798], ["Hf", 0.4232, 0.277, 0.8666], ["O", 0.5602, 0.6171, 0.8797], ["O", 0.9926, 0.9327, 0.9082], ["O", 0.2486, 0.2906, 0.8844], ["O", 0.6429, 0.4575, 0.8047], ["O", 0.1034, 0.7237, 0.5549], ["O", 0.8909, 0.0564, 0.6385], ["Mg", 0.0659, 0.1423, 0.5274], ["Hf", 0.8027, 0.8732, 0.8224], ["O", 0.5114, 0.511, 0.4858], ["O", 0.7487, 0.2912, 0.4889], ["Hf", 0.9541, 0.6807, 0.5885], ["O", 0.4839, 0.8654, 0.8645], ["O", 0.2647, 0.5324, 0.9492], ["O", 0.6357, 0.9531, 0.8007], ["Mg", 0.9106, 0.4753, 0.9125], ["Mg", 0.7136, 0.7682, 0.6325], ["O", 0.275, 0.0896, 0.725], ["O", 0.0625, 0.0213, 0.4793], ["O", 0.2055, 0.5234, 0.7999], ["Mg", 0.3827, 0.3927, 0.5189], ["Mg", 0.7589, 0.7708, 0.7294], ["Hf", 0.9116, 0.1, 0.9044], ["Mg", 0.5066, 0.5457, 0.8252], ["Mg", 0.3814, 0.8481, 0.5225], ["O", 0.9763, 0.8002, 0.8308], ["O", 0.8931, 0.3854, 0.9773], ["O", 0.5895, 0.1828, 0.8183], ["O", 0.8379, 0.8091, 0.5893], ["O", 0.303, 0.7944, 0.7167], ["Hf", 0.2882, 0.6411, 0.7561], ["O", 0.7741, 0.0901, 0.559], ["O", 0.535, 0.7553, 0.6367], ["Mg", 0.9577, 0.1411, 0.7925], ["Hf", 0.5906, 0.7814, 0.903], ["Mg", 0.1898, 0.0015, 0.603], ["O", 0.2497, 0.8564, 0.633], ["O", 0.9653, 0.5547, 0.7969], ["Mg", 0.5526, 0.7853, 0.7785], ["Mg", 0.3948, 0.5872, 0.9096], ["O", 0.3949, 0.4548, 0.8598], ["O", 0.882, 0.8802, 0.4565], ["Mg", 0.0055, 0.7946, 0.7635], ["O", 0.1302, 0.4243, 0.6281], ["O", 0.1213, 0.0335, 0.796], ["Mg", 0.154, 0.7933, 0.6784], ["O", 0.759, 0.817, 0.8853], ["Hf", 0.4832, 0.6188, 0.5998], ["O", 0.2843, 0.973, 0.5487], ["Hf", 0.0862, 0.9443, 0.8534], ["Mg", 0.2307, 0.7076, 0.602], ["Mg", 0.3767, 0.9707, 0.9187], ["O", 0.1383, 0.5855, 0.7178], ["O", 0.2492, 0.7864, 0.4861], ["O", 0.6251, 0.1172, 0.4589], ["O", 0.7225, 0.3473, 0.5749], ["O", 0.4773, 0.1033, 0.8905], ["Mg", 0.8862, 0.9707, 0.5808], ["O", 0.7728, 0.0444, 0.9448], ["Mg", 0.8905, 0.8078, 0.9263], ["Hf", 0.8227, 0.2095, 0.6036], ["O", 0.7514, 0.8868, 0.6803], ["Hf", 0.8989, 0.9972, 0.6989], ["O", 0.762, 0.5518, 0.9472], ["O", 0.1556, 0.3455, 0.712], ["O", 0.5849, 0.486, 0.6405], ["O", 0.3937, 0.3562, 0.9821], ["Hf", 0.9643, 0.5767, 0.6837], ["O", 0.084, 0.2779, 0.7932], ["O", 0.4239, 0.6773, 0.7971], ["O", 0.8941, 0.3024, 0.6554], ["O", 0.8302, 0.6129, 0.6425], ["Hf", 0.5383, 0.307, 0.6038], ["O", 0.7914, 0.2166, 0.885], ["O", 0.9659, 0.445, 0.4828], ["O", 0.8878, 0.0332, 0.8398], ["O", 0.81, 0.244, 0.7844], ["Hf", 0.4809, 0.0314, 0.829], ["O", 0.3706, 0.6988, 0.5563], ["O", 0.9255, 0.4367, 0.7241], ["Mg", 0.1875, 0.1902, 0.8323], ["Mg", 0.0791, 0.6417, 0.8336], ["O", 0.3675, 0.3725, 0.4545], ["O", 0.0125, 0.2032, 0.9521], ["Mg", 0.3706, 0.1034, 0.5234], ["Mg", 0.2144, 0.6245, 0.5188], ["O", 0.4939, 0.2148, 0.5475], ["Mg", 0.3268, 0.7893, 0.8384], ["Mg", 0.293, 0.4241, 0.6011], ["O", 0.9699, 0.1509, 0.7264], ["O", 0.4549, 0.4459, 0.5718], ["Mg", 0.0651, 0.4166, 0.5696], ["Hf", 0.0734, 0.441, 0.7646], ["O", 0.078, 0.1248, 0.875], ["Mg", 0.1466, 0.6401, 0.9256], ["O", 0.1837, 0.1409, 0.639]]}, "definitions": "The barrier for holes is the channel's valence edge less the insulator's, and that for electrons is the insulator's conduction edge less the channel's. By our own rule, the glass's valence edge passes over one filled level for every 20 anions, which in oxides usually puts it 0.2 to 0.7 eV under the highest, and with nitrogen can put it further. Its conduction edge passes over up to as many empty levels that are spread over fewer than ten atoms.", "run_times": ["r²SCAN and HSE06 on the channel's crystal in our DFT code (8 atoms): 40 s on 16 vCPUs (AMD EPYC).", "melt, quench and vibrations of the glass with PET-MAD, 6 runs (115 atoms): 2,476 to 5,601 s each on 4 vCPUs (AMD EPYC).", "r²SCAN relaxation of the glass in our DFT code, 6 runs (115 atoms): 113 to 581 s each on 16 vCPUs (AMD EPYC, Intel Xeon).", "levels of the glass in our DFT code, once with HSE06 and twice with dielectric-dependent PBE0, 6 runs (115 atoms): 352 to 670 s each on 16 vCPUs (AMD EPYC, Intel Xeon).", "melt and quench of the insulator on the channel with PET-MAD, 10 runs (242 atoms): 709 to 1,594 s each on 16 vCPUs (AMD EPYC, Intel Xeon).", "r²SCAN relaxation of the stack in our DFT code, 10 runs (242 atoms): 151 to 756 s each on 16 vCPUs (AMD EPYC, Intel Xeon)."]}